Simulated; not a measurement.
{"formula": "Sc", "space_group": "P6_3/mmc", "property": "relaxed structure and ground state", "method": {"name": "BLYP", "program": "dft", "in_general": "The crystal is relaxed with density functional theory in a plane-wave PAW code, using BLYP, a GGA functional, with spin. DFT starts from a learned potential's guess (PET-MAD or PET-OMat) where that lies near the starting structure, and from the starting structure too where the guess goes far. A few collinear magnetic orders are tried wherever a moment survives, and the relaxation keeps the starting symmetry unless such an order lowers it. All this is at 0 K, for perfectly ordered crystals, without zero-point energy, spin–orbit coupling, a Hubbard U or long-range dispersion forces."}, "structure": {"cell": {"a": 3.341, "c": 5.169}, "sites": [["Sc", "2c", "1/3", "2/3", 0.25]], "relaxed_in": "BLYP", "starting_structure": "a measured one from the Crystallography Open Database", "before_relaxation": {"space_group": "P6_3/mmc", "cell": {"a": 3.309, "c": 5.268}, "sites": [["Sc", "2c", "1/3", "2/3", 0.25]]}}, "values": {"volume_Å3_per_atom": 24.98, "density_g_per_cm3": 2.99, "formation_energy_eV_per_atom": 0.0, "band_gap_eV": 0.0, "magnetic_order": "none"}, "measured": ["Measured at an unlisted temperature: a = 3.309 Å and c = 5.268 Å (Saw et al., Physical Review B, 1983; COD 9011704). The relaxed volume is the same."], "notes_on_the_results": {"notes": ["Relaxed Sc: space group P6_3/mmc, 2 atoms in the primitive cell, 24.98 Å³ per atom, 2.99 g/cm³", "Neighbours: Sc has 12 Sc (6 at 3.22 and 6 at 3.34 Å) [anticuboctahedron].", "Formation energy: 0.000 eV per atom, from hcp Sc (space group P6_3/mmc).", "Magnetism: no moments. No lower state came from starting with parallel or opposed spins.", "Band gap (BLYP): none, so it is a metal. The density of states at the Fermi level, averaged over about 0.1 eV, is 2.12 per eV per atom."]}, "run_times": {"this_calculation": ["BLYP single point, 7 runs: from 1 s (2 atoms, 245 k-points, spin-polarised) to 24 s (4 atoms, 784 k-points, spin-polarised, light settings) on 4 vCPUs, summing to 67 s.", "BLYP relaxation, 2 runs (2 atoms): 6 s (2,250 k-points, 5 steps) and 27 s (5,200 k-points, 4 steps) on 4 vCPUs.", "BLYP single point with band energies (2 atoms, 1,152 k-points, bands at 326 k-points): 4 s on 4 vCPUs (Intel Xeon).", "Together these used 6.9 vCPU-minutes."]}}